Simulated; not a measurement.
{"series": "Core levels after adsorption of HfCp2Me2 on the close-packed faces of bare metals", "what_changes": "the metal", "about": "These values are gathered from the members' own records, and the series may have further members that aren't given here. A pair of members is compared in the methods that have both. The methods disagree on it if two put it in opposite orders, each by more than any stated margin, and it's otherwise too close to tell if one is within that margin. Signs are counted likewise. A percentage is null where the mean size is within the margin. Agreement between methods doesn't show that they're right.", "quantities": [{"quantity": "Hf 4f7/2 binding energy from the Fermi level, in eV", "methods_and_checks": ["Plane-wave PAW DFT in VASP 6.6.1, as the difference of total energies with and without a core hole, corrected on a surface for the hole's periodic images. Each functional takes the same structure, which r²SCAN+rVV10 in our DFT code relaxed, mostly from a learned potential's proposal. Each element's binding energies are tied to one measured line, so the functionals' agreement on their size shows little, and it's their changes between members that test them. The runs have a frozen core, and on our test molecules r²SCAN's 2p shifts of Al, Si, P and S were on average 6 to 7% larger than all-electron PySCF's, by up to 0.6 eV, and some metals' were off by as large a share or more. A small shift whose initial- and final-state parts nearly cancel can be off by a larger one. A member with unlike atoms of an element gives the sort that its note names. Unless the quantity names an element, that atom can be of another element from one member to the next, as the one that binds comes first. Outside metals each face has its own zero, its vacuum level, so a change of binding energy between faces includes that of their potentials, and spectra wouldn't show it as it stands. Members can differ in their site and coverage, and their own records have the known errors."], "members": [{"member": "bare Mo(110)", "note": "4f7/2 of Hf in HfCp2Me2, bonded to 2 H and 8 C, and to 3 Mo of the surface; its own record has a doubt; its sort is unchecked against measurements", "r²SCAN": 15.24, "RPBE": 15.17, "PBEsol": 15.11}, {"member": "bare Ru(0001)", "note": "4f7/2 of Hf in HfCp2Me2, bonded to H and 8 C, and to 4 Ru of the surface; its own record has a doubt; its sort is unchecked against measurements", "r²SCAN": 15.38, "RPBE": 15.28, "PBEsol": 15.2}], "agreement": {"margin": 0.1, "all methods": {"on_each_member's_sign": {"agree": 2, "disagree": 0}, "on_each_pair's_order": {"agree": 0, "disagree": 0, "too_close_to_tell": 1}}, "RPBE against r²SCAN": {"on_each_member's_sign": {"agree": 2, "disagree": 0}, "on_each_pair's_order": {"agree": 1, "disagree": 0}, "mean_difference": -0.085, "mean_absolute_difference_as_percent_of_the_mean_size": 0.6, "mean_absolute_difference_in_changes_between_members_as_percent_of_their_mean_size": 21.4}, "PBEsol against r²SCAN": {"on_each_member's_sign": {"agree": 2, "disagree": 0}, "on_each_pair's_order": {"agree": 0, "disagree": 0, "too_close_to_tell": 1}, "mean_difference": -0.155, "mean_absolute_difference_as_percent_of_the_mean_size": 1.0, "mean_absolute_difference_in_changes_between_members_as_percent_of_their_mean_size": 35.7}}}, {"quantity": "shift from free HfCp2Me2's Hf bonded to 12 C, in eV", "methods_and_checks": ["Plane-wave PAW DFT in VASP 6.6.1, as the difference of total energies with and without a core hole, corrected on a surface for the hole's periodic images. Each functional takes the same structure, which r²SCAN+rVV10 in our DFT code relaxed, mostly from a learned potential's proposal. Each element's binding energies are tied to one measured line, so the functionals' agreement on their size shows little, and it's their changes between members that test them. The runs have a frozen core, and on our test molecules r²SCAN's 2p shifts of Al, Si, P and S were on average 6 to 7% larger than all-electron PySCF's, by up to 0.6 eV, and some metals' were off by as large a share or more. A small shift whose initial- and final-state parts nearly cancel can be off by a larger one. A member with unlike atoms of an element gives the sort that its note names. Unless the quantity names an element, that atom can be of another element from one member to the next, as the one that binds comes first. Outside metals each face has its own zero, its vacuum level, so a change of binding energy between faces includes that of their potentials, and spectra wouldn't show it as it stands. Members can differ in their site and coverage, and their own records have the known errors."], "members": [{"member": "bare Mo(110)", "note": "4f7/2 of Hf in HfCp2Me2, bonded to 2 H and 8 C, and to 3 Mo of the surface; counted from free HfCp2Me2's Hf bonded to 12 C; its own record has a doubt; its sort is unchecked against measurements", "r²SCAN": -1.09, "RPBE": -1.16, "PBEsol": -0.95}, {"member": "bare Ru(0001)", "note": "4f7/2 of Hf in HfCp2Me2, bonded to H and 8 C, and to 4 Ru of the surface; counted from free HfCp2Me2's Hf bonded to 12 C; its own record has a doubt; its sort is unchecked against measurements", "r²SCAN": -0.53, "RPBE": -0.64, "PBEsol": -0.41}], "agreement": {"margin": 0.1, "all methods": {"on_each_member's_sign": {"agree": 2, "disagree": 0}, "on_each_pair's_order": {"agree": 1, "disagree": 0}}, "RPBE against r²SCAN": {"on_each_member's_sign": {"agree": 2, "disagree": 0}, "on_each_pair's_order": {"agree": 1, "disagree": 0}, "mean_difference": -0.09, "mean_absolute_difference_as_percent_of_the_mean_size": 11.1, "mean_absolute_difference_in_changes_between_members_as_percent_of_their_mean_size": 7.1}, "PBEsol against r²SCAN": {"on_each_member's_sign": {"agree": 2, "disagree": 0}, "on_each_pair's_order": {"agree": 1, "disagree": 0}, "mean_difference": 0.13, "mean_absolute_difference_as_percent_of_the_mean_size": 16.0, "mean_absolute_difference_in_changes_between_members_as_percent_of_their_mean_size": 3.6}}}, {"quantity": "C 1s binding energy from the Fermi level, in eV", "methods_and_checks": ["Plane-wave PAW DFT in VASP 6.6.1, as the difference of total energies with and without a core hole, corrected on a surface for the hole's periodic images. Each functional takes the same structure, which r²SCAN+rVV10 in our DFT code relaxed, mostly from a learned potential's proposal. Each element's binding energies are tied to one measured line, so the functionals' agreement on their size shows little, and it's their changes between members that test them. The runs have a frozen core, and on our test molecules r²SCAN's 2p shifts of Al, Si, P and S were on average 6 to 7% larger than all-electron PySCF's, by up to 0.6 eV, and some metals' were off by as large a share or more. A small shift whose initial- and final-state parts nearly cancel can be off by a larger one. A member with unlike atoms of an element gives the sort that its note names. Unless the quantity names an element, that atom can be of another element from one member to the next, as the one that binds comes first. Outside metals each face has its own zero, its vacuum level, so a change of binding energy between faces includes that of their potentials, and spectra wouldn't show it as it stands. Members can differ in their site and coverage, and their own records have the known errors."], "members": [{"member": "bare Mo(110)", "note": "1s of C in HfCp2Me2, bonded to 3 H and Hf, and to 3 Mo of the surface; its own record has a doubt; its sort is unchecked against measurements", "r²SCAN": 284.93, "RPBE": 284.93, "PBEsol": 285.0}, {"member": "bare Ru(0001)", "note": "1s of C in HfCp2Me2, bonded to 3 H and Hf, and to 3 Ru of the surface; its own record has a doubt; its sort is unchecked against measurements", "r²SCAN": 284.88, "RPBE": 284.9, "PBEsol": 284.97}], "agreement": {"margin": 0.1, "all methods": {"on_each_member's_sign": {"agree": 2, "disagree": 0}, "on_each_pair's_order": {"agree": 0, "disagree": 0, "too_close_to_tell": 1}}, "RPBE against r²SCAN": {"on_each_member's_sign": {"agree": 2, "disagree": 0}, "on_each_pair's_order": {"agree": 0, "disagree": 0, "too_close_to_tell": 1}, "mean_difference": 0.01, "mean_absolute_difference_as_percent_of_the_mean_size": 0.0, "mean_absolute_difference_in_changes_between_members_as_percent_of_their_mean_size": null}, "PBEsol against r²SCAN": {"on_each_member's_sign": {"agree": 2, "disagree": 0}, "on_each_pair's_order": {"agree": 0, "disagree": 0, "too_close_to_tell": 1}, "mean_difference": 0.08, "mean_absolute_difference_as_percent_of_the_mean_size": 0.0, "mean_absolute_difference_in_changes_between_members_as_percent_of_their_mean_size": null}}}, {"quantity": "shift from free HfCp2Me2's C bonded to 3 H and Hf, in eV", "methods_and_checks": ["Plane-wave PAW DFT in VASP 6.6.1, as the difference of total energies with and without a core hole, corrected on a surface for the hole's periodic images. Each functional takes the same structure, which r²SCAN+rVV10 in our DFT code relaxed, mostly from a learned potential's proposal. Each element's binding energies are tied to one measured line, so the functionals' agreement on their size shows little, and it's their changes between members that test them. The runs have a frozen core, and on our test molecules r²SCAN's 2p shifts of Al, Si, P and S were on average 6 to 7% larger than all-electron PySCF's, by up to 0.6 eV, and some metals' were off by as large a share or more. A small shift whose initial- and final-state parts nearly cancel can be off by a larger one. A member with unlike atoms of an element gives the sort that its note names. Unless the quantity names an element, that atom can be of another element from one member to the next, as the one that binds comes first. Outside metals each face has its own zero, its vacuum level, so a change of binding energy between faces includes that of their potentials, and spectra wouldn't show it as it stands. Members can differ in their site and coverage, and their own records have the known errors."], "members": [{"member": "bare Mo(110)", "note": "1s of C in HfCp2Me2, bonded to 3 H and Hf, and to 3 Mo of the surface; counted from free HfCp2Me2's C bonded to 3 H and Hf; its own record has a doubt; its sort is unchecked against measurements", "r²SCAN": 1.14, "RPBE": 0.97, "PBEsol": 1.18}, {"member": "bare Ru(0001)", "note": "1s of C in HfCp2Me2, bonded to 3 H and Hf, and to 3 Ru of the surface; counted from free HfCp2Me2's C bonded to 3 H and Hf; its own record has a doubt; its sort is unchecked against measurements", "r²SCAN": 1.5, "RPBE": 1.36, "PBEsol": 1.59}], "agreement": {"margin": 0.1, "all methods": {"on_each_member's_sign": {"agree": 2, "disagree": 0}, "on_each_pair's_order": {"agree": 1, "disagree": 0}}, "RPBE against r²SCAN": {"on_each_member's_sign": {"agree": 2, "disagree": 0}, "on_each_pair's_order": {"agree": 1, "disagree": 0}, "mean_difference": -0.155, "mean_absolute_difference_as_percent_of_the_mean_size": 11.7, "mean_absolute_difference_in_changes_between_members_as_percent_of_their_mean_size": 8.3}, "PBEsol against r²SCAN": {"on_each_member's_sign": {"agree": 2, "disagree": 0}, "on_each_pair's_order": {"agree": 1, "disagree": 0}, "mean_difference": 0.065, "mean_absolute_difference_as_percent_of_the_mean_size": 4.9, "mean_absolute_difference_in_changes_between_members_as_percent_of_their_mean_size": 13.9}}}, {"quantity": "shift from free HfCp2Me2's C bonded to H, 2 C and Hf, in eV", "methods_and_checks": ["Plane-wave PAW DFT in VASP 6.6.1, as the difference of total energies with and without a core hole, corrected on a surface for the hole's periodic images. Each functional takes the same structure, which r²SCAN+rVV10 in our DFT code relaxed, mostly from a learned potential's proposal. Each element's binding energies are tied to one measured line, so the functionals' agreement on their size shows little, and it's their changes between members that test them. The runs have a frozen core, and on our test molecules r²SCAN's 2p shifts of Al, Si, P and S were on average 6 to 7% larger than all-electron PySCF's, by up to 0.6 eV, and some metals' were off by as large a share or more. A small shift whose initial- and final-state parts nearly cancel can be off by a larger one. A member with unlike atoms of an element gives the sort that its note names. Unless the quantity names an element, that atom can be of another element from one member to the next, as the one that binds comes first. Outside metals each face has its own zero, its vacuum level, so a change of binding energy between faces includes that of their potentials, and spectra wouldn't show it as it stands. Members can differ in their site and coverage, and their own records have the known errors."], "members": [{"member": "bare Mo(110)", "note": "1s of C in HfCp2Me2, bonded to H and 2 C, and to 3 Mo of the surface; counted from free HfCp2Me2's C bonded to H, 2 C and Hf; its own record has a doubt; its sort is unchecked against measurements", "r²SCAN": -0.65, "RPBE": -0.72, "PBEsol": -0.48}, {"member": "bare Ru(0001)", "note": "1s of C in HfCp2Me2, bonded to H and 2 C, and to 3 Ru of the surface; counted from free HfCp2Me2's C bonded to H, 2 C and Hf; its own record has a doubt; its sort is unchecked against measurements", "r²SCAN": -0.21, "RPBE": -0.3, "PBEsol": -0.05}], "agreement": {"margin": 0.1, "all methods": {"on_each_member's_sign": {"agree": 1, "disagree": 0, "too_close_to_tell": 1}, "on_each_pair's_order": {"agree": 1, "disagree": 0}}, "RPBE against r²SCAN": {"on_each_member's_sign": {"agree": 2, "disagree": 0}, "on_each_pair's_order": {"agree": 1, "disagree": 0}, "mean_difference": -0.08, "mean_absolute_difference_as_percent_of_the_mean_size": 18.6, "mean_absolute_difference_in_changes_between_members_as_percent_of_their_mean_size": 4.5}, "PBEsol against r²SCAN": {"on_each_member's_sign": {"agree": 1, "disagree": 0, "too_close_to_tell": 1}, "on_each_pair's_order": {"agree": 1, "disagree": 0}, "mean_difference": 0.165, "mean_absolute_difference_as_percent_of_the_mean_size": 38.4, "mean_absolute_difference_in_changes_between_members_as_percent_of_their_mean_size": 2.3}}}, {"quantity": "shift from the substrate's own line, of a surface atom that the species has changed, in eV", "methods_and_checks": ["Plane-wave PAW DFT in VASP 6.6.1, as the difference of total energies with and without a core hole, corrected on a surface for the hole's periodic images. Each functional takes the same structure, which r²SCAN+rVV10 in our DFT code relaxed, mostly from a learned potential's proposal. Each element's binding energies are tied to one measured line, so the functionals' agreement on their size shows little, and it's their changes between members that test them. The runs have a frozen core, and on our test molecules r²SCAN's 2p shifts of Al, Si, P and S were on average 6 to 7% larger than all-electron PySCF's, by up to 0.6 eV, and some metals' were off by as large a share or more. A small shift whose initial- and final-state parts nearly cancel can be off by a larger one. A member with unlike atoms of an element gives the sort that its note names. Unless the quantity names an element, that atom can be of another element from one member to the next, as the one that binds comes first. Outside metals each face has its own zero, its vacuum level, so a change of binding energy between faces includes that of their potentials, and spectra wouldn't show it as it stands. Members can differ in their site and coverage, and their own records have the known errors."], "members": [{"member": "bare Mo(110)", "note": "3d5/2 of surface Mo bonded to 10 Mo, and to 2 C of the species; its own record has a doubt; its sort is unchecked against measurements", "r²SCAN": -0.02, "RPBE": -0.05, "PBEsol": -0.04}, {"member": "bare Ru(0001)", "note": "3d5/2 of surface Ru bonded to 9 Ru, and to C and Hf of the species; its own record has a doubt; its sort is unchecked against measurements", "r²SCAN": -0.3, "RPBE": -0.29, "PBEsol": -0.29}], "agreement": {"margin": 0.1, "all methods": {"on_each_member's_sign": {"agree": 1, "disagree": 0, "too_close_to_tell": 1}, "on_each_pair's_order": {"agree": 1, "disagree": 0}}, "RPBE against r²SCAN": {"on_each_member's_sign": {"agree": 1, "disagree": 0, "too_close_to_tell": 1}, "on_each_pair's_order": {"agree": 1, "disagree": 0}, "mean_difference": -0.01, "mean_absolute_difference_as_percent_of_the_mean_size": 12.5, "mean_absolute_difference_in_changes_between_members_as_percent_of_their_mean_size": 14.3}, "PBEsol against r²SCAN": {"on_each_member's_sign": {"agree": 1, "disagree": 0, "too_close_to_tell": 1}, "on_each_pair's_order": {"agree": 1, "disagree": 0}, "mean_difference": -0.005, "mean_absolute_difference_as_percent_of_the_mean_size": 9.4, "mean_absolute_difference_in_changes_between_members_as_percent_of_their_mean_size": 10.7}}}]}